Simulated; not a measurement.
{"formula": "Ba3Ti3O6(BO3)2", "space_group": "P-62m", "property": "pair of antisites", "of": {"defect": "B and Ti on each other's sites", "ends_as": "another defect, in which an exchanged atom lies far from the site that it was given", "charge": 0}, "method": {"name": "r²SCAN supercell, relaxed in a fixed cell", "program": "dft", "known_error": "It wasn't checked against measurement; in our tests larger cells changed it by up to 0.52 eV, and may change it by more where the two atoms aren't neighbours or leave their sites."}, "notes": ["Two nearby atoms of unlike elements, from among B, Ba and Ti, were exchanged in a supercell of 120 atoms that repeats every 11.6 Å, and all atoms were relaxed in the fixed cell.", "Only the neutral defect was calculated, though in a crystal with a gap a charged one may cost less.", "The remaining notes are on the crystal's structure and ground state.", "The gap in r²SCAN is typically 20 to 30% too narrow, by our tests."], "values": {"energy_to_exchange_two_nearby_atoms_eV": 2.82}, "structure": {"cell": {"a": 8.8, "c": 3.814}, "sites": [["Ba", "3f", 0.4041, 0, 0], ["Ti", "3g", 0.7657, 0, 0.5], ["B", "2d", "1/3", "2/3", 0.5], ["O", "3f", 0.7363, 0, 0], ["O", "3g", 0.1855, 0, 0.5], ["O", "6k", 0.1858, 0.6813, 0.5]], "relaxed_in": "r²SCAN", "starting_structure": "a measured one from the Crystallography Open Database"}, "ground_state": {"method": "r²SCAN", "program": "dft", "energy_above_hull_meV_per_atom": 14, "magnetic_order": "none"}, "notes_on_the_results": {"notes": ["The cheapest pair that stays exchanged is B–Ti (3.45 Å), whose exchange takes 2.82 eV.", "The exchanged B ends 1.1 Å from the site that it was given, so the energy is that of what the swap turns into, and not of a plain pair of antisites. The distances that shorten by 0.4 Å or more, to under 3.6 Å, are 1 O–Ti from 3.80 to 1.74 Å, 3 B–O from 1.90 to 1.39 Å, 1 Ba–O from 3.13 to 2.61 Å, 1 Ba–O from 3.13 to 2.71 Å, 1 B–O from 4.05 to 1.50 Å, 1 Ba–O from 4.46 to 2.83 Å and 24 more, which may include new bonds. In all, 1 B and 3 O move by 0.9 to 2.3 Å.", "The crystal's gap in r²SCAN is 2.64 eV, and the swap leaves no level deep in it, and no free electrons or holes.", "The swap is set against the supercell relaxed without it, which lies 0.12 eV under the undistorted crystal. A learned potential (PET-OMat) gave DFT its first guesses. It finds the crystal itself ready to distort, as DFT does, so it didn't look for other minima, and one may be lower. Also relaxed: B–Ba (6.32 Å), 3.19 eV higher; B–Ba (6.49 Å), 3.62 eV higher. B–Ba (3.29 Å) doesn't count, since on relaxing one of the two atoms goes back to its own site. B–Ba (6.32 Å), which is much dearer, fails a check, so its own energy is unsure. Of the 56 atoms over 5.0 Å away, it moves 1 by more than the 0.5 Å that is allowed. The largest such move is O's 0.56 Å, so the supercell may be too small for it, or the crystal unstable. Further pairs were relaxed only with that potential, which puts Ba–Ti (3.63 Å) and Ba–Ti (3.71 Å) higher, though it can misrank them."]}, "run_times": {"this_property": ["The learned potential PET-OMat, relaxations of a supercell with an antisite pair, 2 runs (120 atoms): 5.4 min (2 defect positions) and 7.4 min (4 defect positions) on 16 vCPUs (AMD EPYC).", "r²SCAN relaxation in a fixed cell, 6 runs (120 atoms, 4 k-points): from 45 s (8 steps) to 80 s (25 steps) on 16 vCPUs, summing to 6.6 min.", "r²SCAN single point, 12 runs (120 atoms): from 24 s (4 k-points, spin-polarised) to 3.4 min (3×3×3 k-mesh) on 16 vCPUs, summing to 16 min.", "r²SCAN single point, 2 runs (20 atoms): 9 s (24 k-points) and 32 s (162 k-points) on 4 vCPUs (Intel Xeon).", "Together these used 9.6 vCPU-hours.", "Its runs, timed or not, include those on the perfect crystal."]}}